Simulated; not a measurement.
{"series": "added F, on bare Al(110)", "what_changes": "the coverage", "about": "These values are gathered from the members' own records, and the series may have further members that aren't given here. A pair of members is compared in the methods that have both. The methods disagree on it if two put it in opposite orders, each by more than any stated margin, and it's otherwise too close to tell if one is within that margin. Signs are counted likewise. A percentage is null where the mean size is within the margin. Agreement between methods doesn't show that they're right.", "quantities": [{"quantity": "the mean energy of 1/2 F₂(g) → F(surface), in eV", "methods_and_checks": ["r²SCAN+rVV10, on the lowest structures that a search on learned potentials and DFT's relaxations found. A mean or a change counts from the starting surface. RPBE and rev-vdW-DF2 are single points on the r²SCAN+rVV10 structures and lattice, and of those only rev-vdW-DF2 has dispersion. The cell keeps the untreated lattice, so a modified layer can be strained. Energies have no zero-point, thermal or spin–orbit terms, and none is a barrier. Against measurements, r²SCAN+rVV10 overbound atoms on metals by a mean 12% of their bonds (28% for halogens), where RPBE erred by 5%, and its shifts of levels were off by 38%. Both missed our marks."], "members": [{"member": "1.1 per nm², or 1/8 for each (1×1) cell of the unreconstructed face", "note": "The added atoms lie on the surface, and break none of its back bonds.", "r²SCAN+rVV10": -4.56, "RPBE": -4.16, "rev-vdW-DF2": -4.34}, {"member": "2.2 per nm², or 1/4 for each (1×1) cell of the unreconstructed face", "note": "The added atoms lie on the surface, and break none of its back bonds.", "r²SCAN+rVV10": -4.54, "RPBE": -4.13, "rev-vdW-DF2": -4.32}, {"member": "4.4 per nm², or 1/2 for each (1×1) cell of the unreconstructed face", "note": "Back bonds broken in the cell: 7. Added atoms that lie beneath a neighbour: 2. Atoms other than H, N, O, S and halogens that lie over 1.2 Å from the starting places that they best match: 1 Al (up to 6.1 Å; 1 lifted by over 1.5 Å, and at most 2.9).", "r²SCAN+rVV10": -4.72, "RPBE": -4.27, "rev-vdW-DF2": -4.51}, {"member": "6.7 per nm², or 3/4 for each (1×1) cell of the unreconstructed face", "note": "Back bonds broken in the cell: 6. Added atoms that lie beneath a neighbour: 0. Atoms other than H, N, O, S and halogens that lie over 1.2 Å from the starting places that they best match: 1 Al (up to 5.2 Å; 1 lifted by over 1.5 Å, and at most 2.3).", "r²SCAN+rVV10": -4.81, "RPBE": -4.25, "rev-vdW-DF2": -4.56}, {"member": "8.9 per nm², or 1 for each (1×1) cell of the unreconstructed face", "note": "Back bonds broken in the cell: 14. Added atoms that lie beneath a neighbour: 4. Atoms other than H, N, O, S and halogens that lie over 1.2 Å from the starting places that they best match: 2 Al (up to 5.1 Å; 2 lifted by over 1.5 Å, and at most 2.9). New bonds among the surface's own atoms: 1 Al–Al.", "r²SCAN+rVV10": -4.78, "RPBE": -4.26, "rev-vdW-DF2": -4.55}, {"member": "13.3 per nm², or 3/2 for each (1×1) cell of the unreconstructed face", "note": "Back bonds broken in the cell: 28. Added atoms that lie beneath a neighbour: 6. Atoms other than H, N, O, S and halogens that lie over 1.2 Å from the starting places that they best match: 5 Al (up to 3.4 Å; 3 lifted by over 1.5 Å, and at most 3.2). New bonds among the surface's own atoms: 2 Al–Al.", "r²SCAN+rVV10": -4.82, "RPBE": -4.25, "rev-vdW-DF2": -4.58}, {"member": "17.8 per nm², or 2 for each (1×1) cell of the unreconstructed face", "note": "Back bonds broken in the cell: 36. Added atoms that lie beneath a neighbour: 4. Atoms other than H, N, O, S and halogens that lie over 1.2 Å from the starting places that they best match: 8 Al (up to 3.1 Å; 5 lifted by over 1.5 Å, and at most 2.3). With so many moved, another matching of the atoms could give far fewer broken and new bonds. New bonds among the surface's own atoms: 2 Al–Al.", "r²SCAN+rVV10": -4.86, "RPBE": -4.23, "rev-vdW-DF2": -4.61}, {"member": "26.7 per nm², or 3 for each (1×1) cell of the unreconstructed face", "note": "Back bonds broken in the cell: 41. Added atoms that lie beneath a neighbour: 11. Atoms other than H, N, O, S and halogens that lie over 1.2 Å from the starting places that they best match: 8 Al (up to 3.6 Å; 7 lifted by over 1.5 Å, and at most 2.8). With so many moved, another matching of the atoms could give far fewer broken and new bonds. New bonds among the surface's own atoms: 2 Al–Al.", "r²SCAN+rVV10": -4.97, "RPBE": -4.32, "rev-vdW-DF2": -4.69}], "agreement": {"margin": 0.03, "all methods": {"on_each_member's_sign": {"agree": 8, "disagree": 0}, "on_each_pair's_order": {"agree": 17, "disagree": 1, "too_close_to_tell": 10}}, "RPBE against r²SCAN+rVV10": {"on_each_member's_sign": {"agree": 8, "disagree": 0}, "on_each_pair's_order": {"agree": 17, "disagree": 1, "too_close_to_tell": 10}, "mean_difference": 0.524, "mean_absolute_difference_as_percent_of_the_mean_size": 11.0, "mean_absolute_difference_in_changes_between_members_as_percent_of_their_mean_size": 67.1}, "rev-vdW-DF2 against r²SCAN+rVV10": {"on_each_member's_sign": {"agree": 8, "disagree": 0}, "on_each_pair's_order": {"agree": 23, "disagree": 0, "too_close_to_tell": 5}, "mean_difference": 0.237, "mean_absolute_difference_as_percent_of_the_mean_size": 5.0, "mean_absolute_difference_in_changes_between_members_as_percent_of_their_mean_size": 15.3}}}, {"quantity": "the change of the work function, in eV", "methods_and_checks": [{"for": ["1.1 per nm², or 1/8 for each (1×1) cell of the unreconstructed face", "2.2 per nm², or 1/4 for each (1×1) cell of the unreconstructed face"], "about": "r²SCAN+rVV10, on the lowest structures that a search on learned potentials and DFT's relaxations found. A mean or a change counts from the starting surface. RPBE and rev-vdW-DF2 are single points on the r²SCAN+rVV10 structures and lattice, and of those only rev-vdW-DF2 has dispersion. The cell keeps the untreated lattice, so a modified layer can be strained. Energies have no zero-point, thermal or spin–orbit terms, and none is a barrier. Against measurements, r²SCAN+rVV10 overbound atoms on metals by a mean 12% of their bonds (28% for halogens), where RPBE erred by 5%, and its shifts of levels were off by 38%. Both missed our marks."}, {"for": ["4.4 per nm², or 1/2 for each (1×1) cell of the unreconstructed face", "6.7 per nm², or 3/4 for each (1×1) cell of the unreconstructed face", "8.9 per nm², or 1 for each (1×1) cell of the unreconstructed face", "13.3 per nm², or 3/2 for each (1×1) cell of the unreconstructed face", "17.8 per nm², or 2 for each (1×1) cell of the unreconstructed face", "26.7 per nm², or 3 for each (1×1) cell of the unreconstructed face"], "about": "r²SCAN+rVV10, on the lowest structures that a search on learned potentials and DFT's relaxations found. A mean or a change counts from the starting surface. RPBE and rev-vdW-DF2 are single points on the r²SCAN+rVV10 structures and lattice, and of those only rev-vdW-DF2 has dispersion. The cell keeps the untreated lattice, so a modified layer can be strained. Energies have no zero-point, thermal or spin–orbit terms, and none is a barrier. Against measurements, r²SCAN+rVV10 overbound atoms on metals by a mean 12% of their bonds (28% for halogens), where RPBE erred by 5%, and its shifts of levels were off by 38%. Both missed our marks. A rebuilt layer's shift of levels depends on the structure that its search ended in, which all the methods share. In 76 such layers a second search moved it by a mean 22% (0.24 eV) in r²SCAN+rVV10, and by up to 2 eV, with a change of sign. It moved 78 plain overlayers' shifts by a mean 4%, and seven of those by 0.05 to 0.5 eV."}], "members": [{"member": "1.1 per nm², or 1/8 for each (1×1) cell of the unreconstructed face", "r²SCAN+rVV10": 0.5, "RPBE": 0.49, "rev-vdW-DF2": 0.49}, {"member": "2.2 per nm², or 1/4 for each (1×1) cell of the unreconstructed face", "r²SCAN+rVV10": 1.0, "RPBE": 0.98, "rev-vdW-DF2": 0.98}, {"member": "4.4 per nm², or 1/2 for each (1×1) cell of the unreconstructed face", "r²SCAN+rVV10": 0.78, "RPBE": 0.78, "rev-vdW-DF2": 0.78}, {"member": "6.7 per nm², or 3/4 for each (1×1) cell of the unreconstructed face", "r²SCAN+rVV10": 0.93, "RPBE": 0.92, "rev-vdW-DF2": 0.94}, {"member": "8.9 per nm², or 1 for each (1×1) cell of the unreconstructed face", "r²SCAN+rVV10": 1.36, "RPBE": 1.33, "rev-vdW-DF2": 1.34}, {"member": "13.3 per nm², or 3/2 for each (1×1) cell of the unreconstructed face", "r²SCAN+rVV10": 0.78, "RPBE": 0.77, "rev-vdW-DF2": 0.82}, {"member": "17.8 per nm², or 2 for each (1×1) cell of the unreconstructed face", "r²SCAN+rVV10": -0.27, "RPBE": -0.25, "rev-vdW-DF2": -0.21}, {"member": "26.7 per nm², or 3 for each (1×1) cell of the unreconstructed face", "r²SCAN+rVV10": -0.93, "RPBE": -0.87, "rev-vdW-DF2": -0.8}], "agreement": {"margin": 0.03, "all methods": {"on_each_member's_sign": {"agree": 8, "disagree": 0}, "on_each_pair's_order": {"agree": 27, "disagree": 0, "too_close_to_tell": 1}}, "RPBE against r²SCAN+rVV10": {"on_each_member's_sign": {"agree": 8, "disagree": 0}, "on_each_pair's_order": {"agree": 27, "disagree": 0, "too_close_to_tell": 1}, "mean_difference": 0.0, "mean_absolute_difference_as_percent_of_the_mean_size": 2.4, "mean_absolute_difference_in_changes_between_members_as_percent_of_their_mean_size": 3.6}, "rev-vdW-DF2 against r²SCAN+rVV10": {"on_each_member's_sign": {"agree": 8, "disagree": 0}, "on_each_pair's_order": {"agree": 27, "disagree": 0, "too_close_to_tell": 1}, "mean_difference": 0.0237, "mean_absolute_difference_as_percent_of_the_mean_size": 4.4, "mean_absolute_difference_in_changes_between_members_as_percent_of_their_mean_size": 6.8}}}, {"quantity": "the energy to take off AlF(g), in eV", "methods_and_checks": ["r²SCAN+rVV10. Each value is one local removal from the lowest structure that a search found, with ligands from within 5 Å. What stays behind was only relaxed, so a value is an upper bound, and can jump by several eV between members with the atom that was within reach and how well its hole heals. All the methods share those structures, so their agreement doesn't make such a jump a trend in etching. None has been checked against a measurement. RPBE and rev-vdW-DF2 are single points on the r²SCAN+rVV10 structures and lattice, and of those only rev-vdW-DF2 has dispersion. The cell keeps the untreated lattice, so a modified layer can be strained. Energies have no zero-point, thermal or spin–orbit terms, and none is a barrier."], "members": [{"member": "1.1 per nm², or 1/8 for each (1×1) cell of the unreconstructed face", "note": "Bonds cut: 7 Al–Al and 1 Al–F. It had none of its 1 ligand, and took 1 from other atoms.", "r²SCAN+rVV10": 2.39, "RPBE": 1.64, "rev-vdW-DF2": 1.82}, {"member": "2.2 per nm², or 1/4 for each (1×1) cell of the unreconstructed face", "note": "Bonds cut: 7 Al–Al and 1 Al–F. It had none of its 1 ligand, and took 1 from other atoms.", "r²SCAN+rVV10": 2.38, "RPBE": 1.6, "rev-vdW-DF2": 1.79}, {"member": "4.4 per nm², or 1/2 for each (1×1) cell of the unreconstructed face", "note": "Bonds cut: 6 Al–Al and 1 Al–F. It had none of its 1 ligand, and took 1 from other atoms.", "r²SCAN+rVV10": 2.64, "RPBE": 1.92, "rev-vdW-DF2": 2.14}, {"member": "6.7 per nm², or 3/4 for each (1×1) cell of the unreconstructed face", "note": "Bonds cut: 7 Al–Al and 2 Al–F. It had none of its 1 ligand, and took 1 from other atoms.", "r²SCAN+rVV10": 2.75, "RPBE": 1.72, "rev-vdW-DF2": 2.04}, {"member": "8.9 per nm², or 1 for each (1×1) cell of the unreconstructed face", "note": "Bonds cut: 6 Al–Al and 2 Al–F. It had none of its 1 ligand, and took 1 from other atoms.", "r²SCAN+rVV10": 2.99, "RPBE": 2.04, "rev-vdW-DF2": 2.4}, {"member": "13.3 per nm², or 3/2 for each (1×1) cell of the unreconstructed face", "note": "Bonds cut: 2 Al–Al and 2 Al–F. It had 1 of its 1 ligand already.", "r²SCAN+rVV10": 3.05, "RPBE": 1.68, "rev-vdW-DF2": 2.44}, {"member": "17.8 per nm², or 2 for each (1×1) cell of the unreconstructed face", "note": "Bonds cut: 3 Al–Al and 2 Al–F. It had 1 of its 1 ligand already.", "r²SCAN+rVV10": 4.12, "RPBE": 2.53, "rev-vdW-DF2": 3.26}, {"member": "26.7 per nm², or 3 for each (1×1) cell of the unreconstructed face", "note": "Bonds cut: 1 Al–Al and 4 Al–F. It had 1 of its 1 ligand already.", "r²SCAN+rVV10": 4.53, "RPBE": 2.92, "rev-vdW-DF2": 3.92}], "agreement": {"margin": 0.03, "all methods": {"on_each_member's_sign": {"agree": 8, "disagree": 0}, "on_each_pair's_order": {"agree": 23, "disagree": 4, "too_close_to_tell": 1}}, "RPBE against r²SCAN+rVV10": {"on_each_member's_sign": {"agree": 8, "disagree": 0}, "on_each_pair's_order": {"agree": 23, "disagree": 4, "too_close_to_tell": 1}, "mean_difference": -1.1, "mean_absolute_difference_as_percent_of_the_mean_size": 35.4, "mean_absolute_difference_in_changes_between_members_as_percent_of_their_mean_size": 48.8}, "rev-vdW-DF2 against r²SCAN+rVV10": {"on_each_member's_sign": {"agree": 8, "disagree": 0}, "on_each_pair's_order": {"agree": 26, "disagree": 1, "too_close_to_tell": 1}, "mean_difference": -0.63, "mean_absolute_difference_as_percent_of_the_mean_size": 20.3, "mean_absolute_difference_in_changes_between_members_as_percent_of_their_mean_size": 13.1}}}, {"quantity": "the energy to take off AlF₃(g), in eV", "methods_and_checks": ["r²SCAN+rVV10. Each value is one local removal from the lowest structure that a search found, with ligands from within 5 Å. What stays behind was only relaxed, so a value is an upper bound, and can jump by several eV between members with the atom that was within reach and how well its hole heals. All the methods share those structures, so their agreement doesn't make such a jump a trend in etching. None has been checked against a measurement. RPBE and rev-vdW-DF2 are single points on the r²SCAN+rVV10 structures and lattice, and of those only rev-vdW-DF2 has dispersion. The cell keeps the untreated lattice, so a modified layer can be strained. Energies have no zero-point, thermal or spin–orbit terms, and none is a barrier."], "members": [{"member": "4.4 per nm², or 1/2 for each (1×1) cell of the unreconstructed face", "note": "Bonds cut: 2 Al–F. It had 3 of its 3 ligands already.", "r²SCAN+rVV10": 2.3, "RPBE": 1.45, "rev-vdW-DF2": 1.99}, {"member": "6.7 per nm², or 3/4 for each (1×1) cell of the unreconstructed face", "note": "Bonds cut: 6 Al–Al and 6 Al–F. It had none of its 3 ligands, and took 3 from other atoms.", "r²SCAN+rVV10": 2.74, "RPBE": 1.4, "rev-vdW-DF2": 2.3}, {"member": "8.9 per nm², or 1 for each (1×1) cell of the unreconstructed face", "note": "Bonds cut: 5 Al–F and 1 Al–Al. It had 3 of its 3 ligands, but by the net change it left 1 of those behind, and took 1 from other atoms.", "r²SCAN+rVV10": 2.29, "RPBE": 1.32, "rev-vdW-DF2": 1.88}, {"member": "13.3 per nm², or 3/2 for each (1×1) cell of the unreconstructed face", "note": "Bonds cut: 1 Al–Al and 4 Al–F. It had 3 of its 3 ligands already.", "r²SCAN+rVV10": 3.27, "RPBE": 1.62, "rev-vdW-DF2": 2.67}, {"member": "17.8 per nm², or 2 for each (1×1) cell of the unreconstructed face", "note": "Bonds cut: 2 Al–Al and 6 Al–F. It had 3 of its 3 ligands already.", "r²SCAN+rVV10": 4.24, "RPBE": 2.19, "rev-vdW-DF2": 3.58}, {"member": "26.7 per nm², or 3 for each (1×1) cell of the unreconstructed face", "note": "Bonds cut: 2 Al–Al and 6 Al–F. It had 3 of its 3 ligands already.", "r²SCAN+rVV10": 4.44, "RPBE": 1.88, "rev-vdW-DF2": 3.5}], "agreement": {"margin": 0.03, "all methods": {"on_each_member's_sign": {"agree": 6, "disagree": 0}, "on_each_pair's_order": {"agree": 12, "disagree": 2, "too_close_to_tell": 1}}, "RPBE against r²SCAN+rVV10": {"on_each_member's_sign": {"agree": 6, "disagree": 0}, "on_each_pair's_order": {"agree": 12, "disagree": 2, "too_close_to_tell": 1}, "mean_difference": -1.57, "mean_absolute_difference_as_percent_of_the_mean_size": 48.9, "mean_absolute_difference_in_changes_between_members_as_percent_of_their_mean_size": 70.8}, "rev-vdW-DF2 against r²SCAN+rVV10": {"on_each_member's_sign": {"agree": 6, "disagree": 0}, "on_each_pair's_order": {"agree": 13, "disagree": 1, "too_close_to_tell": 1}, "mean_difference": -0.56, "mean_absolute_difference_as_percent_of_the_mean_size": 17.4, "mean_absolute_difference_in_changes_between_members_as_percent_of_their_mean_size": 23.7}}}, {"quantity": "the energy to take off Al(g), in eV", "methods_and_checks": ["r²SCAN+rVV10. Each value is one local removal from the lowest structure that a search found, with ligands from within 5 Å. What stays behind was only relaxed, so a value is an upper bound, and can jump by several eV between members with the atom that was within reach and how well its hole heals. All the methods share those structures, so their agreement doesn't make such a jump a trend in etching. None has been checked against a measurement. RPBE and rev-vdW-DF2 are single points on the r²SCAN+rVV10 structures and lattice, and of those only rev-vdW-DF2 has dispersion. The cell keeps the untreated lattice, so a modified layer can be strained. Energies have no zero-point, thermal or spin–orbit terms, and none is a barrier."], "members": [{"member": "17.8 per nm², or 2 for each (1×1) cell of the unreconstructed face", "note": "Bonds cut: 2 Al–Al and 2 Al–F.", "r²SCAN+rVV10": 4.24, "RPBE": 3.45, "rev-vdW-DF2": 3.74}, {"member": "26.7 per nm², or 3 for each (1×1) cell of the unreconstructed face", "note": "Bonds cut: 2 Al–Al and 6 Al–F.", "r²SCAN+rVV10": 4.74, "RPBE": 3.02, "rev-vdW-DF2": 4.11}], "agreement": {"margin": 0.03, "all methods": {"on_each_member's_sign": {"agree": 2, "disagree": 0}, "on_each_pair's_order": {"agree": 0, "disagree": 1}}, "RPBE against r²SCAN+rVV10": {"on_each_member's_sign": {"agree": 2, "disagree": 0}, "on_each_pair's_order": {"agree": 0, "disagree": 1}, "mean_difference": -1.26, "mean_absolute_difference_as_percent_of_the_mean_size": 28.0, "mean_absolute_difference_in_changes_between_members_as_percent_of_their_mean_size": 186.0}, "rev-vdW-DF2 against r²SCAN+rVV10": {"on_each_member's_sign": {"agree": 2, "disagree": 0}, "on_each_pair's_order": {"agree": 1, "disagree": 0}, "mean_difference": -0.565, "mean_absolute_difference_as_percent_of_the_mean_size": 12.6, "mean_absolute_difference_in_changes_between_members_as_percent_of_their_mean_size": 26.0}}}]}